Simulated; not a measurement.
{"formula": "Mn3In2Sb3O14", "space_group": "C2/m", "property": "band gap", "method": {"name": "HSE06, without phonons or spin–orbit coupling, but for the values that name the coupling", "program": "dft", "known_error": "In our tests on 44 magnetic insulators of 3d metals, HSE06 missed the measured gap, mostly an edge of absorption, by 0.7 eV on average, and was usually too wide."}, "notes": ["That is with the moments along c, and is only an estimate, since a magnet's band edges may be other states in the two methods.", "The remaining notes are on the crystal's structure and ground state.", "r²SCAN+U can choose the wrong magnetic order, or give one to a crystal that really has none."], "caution": "The crystal's structure or ground state is in some doubt; see the notes after the results.", "structure": {"cell": {"a": 12.165, "b": 7.097, "c": 7.252, "beta": 124.18}, "sites": [["Mn", "2a", 0, 0, 0], ["Mn", "2b", 0, 0.5, 0], ["Mn", "2c", 0, 0, 0.5], ["In", "4f", 0.25, 0.25, 0.5], ["Sb", "2d", 0, 0.5, 0.5], ["Sb", "4e", 0.25, 0.25, 0], ["O", "4i", 0.1271, 0, 0.3815], ["O", "4i", 0.1701, 0, 0.9372], ["O", "4i", 0.4034, 0, 0.6392], ["O", "8j", 0.119, 0.289, 0.6782], ["O", "8j", 0.1285, 0.3009, 0.0901]], "relaxed_in": "r²SCAN+U (U = 1.7 eV on Mn)", "starting_structure": "a calculated one from the Materials Project"}, "values": {"band_gap_eV": 2.13, "gap_type": "direct", "valence_top_at": "Γ", "conduction_bottom_at": "Γ", "least_direct_gap_eV": 2.13, "band_gap_with_spin_orbit_eV": 2.13, "sizes_of_the_largest_moments_within_atomic_spheres_μB": {"Mn": 4.42}}, "ground_state": {"method": "r²SCAN+U", "program": "dft", "energy_above_hull_meV_per_atom": 40, "band_gap_eV": 1.03, "band_gap_with_spin_orbit_eV": 1.04, "magnetic_order": "ferrimagnetic", "kind_of_order_is_decided_in_this_method": false}, "notes_on_the_results": {"notes": ["Both edges belong to the majority spin.", "Spin–orbit coupling doesn't change the gap in r²SCAN+U on this structure, and so is taken not to change HSE06's.", "The remaining notes are on the crystal's structure and ground state.", "The magnetic order is undecided, since the lowest states are too close to rank with confidence."]}, "run_times": {"this_property": ["HSE06 single point with band energies (22 atoms, 3×3×3 k-mesh, bands at 5 k-points, spin-polarised): 56 s on 16 vCPUs (AMD EPYC)."]}}